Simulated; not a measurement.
{"formula": "C6H6NO6PZn", "space_group": "P2_1/m", "property": "large polarons", "method": {"name": "r²SCAN+rVV10, by Fröhlich's model and Feynman's solution of it, from the band masses, the Born charges and the vibrations at Γ, with the response to a field in r²SCAN", "program": "dft", "known_error": "In our tests on six simple semiconductors and halides, the electrons' coupling lay within 20% of the value that follows from measurements in five (listed by Devreese, arXiv:cond-mat/0004497) and was half of it in CuCl (whose measured phonon we took from memory), and holes, edges of d or f bands and compounds of Pb, Bi or Po weren't tested."}, "notes": ["Masses are in electron masses, at the polar phonons' energy from each band edge, and α is the Fröhlich coupling. The model leaves out short-range forces, which can trap a carrier whatever its α.", "Here k is in the reciprocal vectors of the cell that is given.", "The remaining notes are on the crystal's structure and ground state.", "The gap in r²SCAN+rVV10 is typically 20 to 30% too narrow, by our tests."], "caution": "Some of these results are doubtful; see the notes after them.", "structure": {"cell": {"a": 8.007, "b": 6.48, "c": 8.986, "beta": 114.75}, "sites": [["N", "2e", 0.0301, 0.25, 0.2396], ["H", "2e", 0.2091, 0.25, 0.6521], ["H", "2e", 0.4818, 0.25, 0.3302], ["H", "2e", 0.8073, 0.25, 0.7308], ["H", "2e", 0.9073, 0.25, 0.4002], ["H", "4f", 0.479, 0.6334, 0.8977], ["Zn", "2e", 0.7839, 0.25, 0.0281], ["C", "2e", 0.0386, 0.25, 0.3918], ["C", "2e", 0.1853, 0.25, 0.2167], ["C", "2e", 0.204, 0.25, 0.5296], ["C", "2e", 0.357, 0.25, 0.3495], ["C", "2e", 0.3661, 0.25, 0.5071], ["C", "2e", 0.5454, 0.25, 0.6537], ["P", "2e", 0.1629, 0.25, 0.0048], ["O", "2e", 0.5488, 0.25, 0.7916], ["O", "2e", 0.605, 0.25, 0.1455], ["O", "2e", 0.6911, 0.25, 0.6224], ["O", "2e", 0.9548, 0.25, 0.9022], ["O", "4f", 0.2613, 0.0588, 0.9853]], "relaxed_in": "r²SCAN+rVV10", "starting_structure": "a measured one from the Crystallography Open Database"}, "values": {"electron_frohlich_coupling": null, "electron_polaron_binding_meV": null, "electron_polaron_mass_m_e": null, "hole_frohlich_coupling": null, "hole_polaron_binding_meV": null, "hole_polaron_mass_m_e": null, "mean_longitudinal_polar_phonon_meV": null}, "ground_state": {"method": "r²SCAN+rVV10", "program": "dft", "energy_above_hull_meV_per_atom": 183, "magnetic_order": "none"}, "notes_on_the_results": {"notes": ["A vibration at Γ is too near zero to tell whether the crystal would distort. It lies at 50i cm⁻¹, and its kinetic energy is 62% O, 20% H and 14% Zn.", "ε∞ is 2.80. What follows is for the undistorted crystal, and leaves out any vibration that stays imaginary with the long wave's own field. By the others, 1/ε∞ − 1/ε₀, as a mean over directions, is 0.230. The longitudinal polar modes that screen most lie between 3 and 143 meV. One mean stands for them only roughly. Of all this, only ε∞ counts as a value.", "Electrons, at a point near k = (0.28, 0, 0.17): the conductivity mass is 4.3, and α uses ⟨√m⟩² = 7.7. Summed over the polar modes, α is 22.86, and with a mean phonon of 18 meV the length √(ħ/2mω) is 5.2 Å. The polaron is bound by 1080 meV, and its mass is 13000. With the band's anisotropy, the coupling is taken to add to the polaron's mass as α = 20.22 would in a round band. By direction and band, the masses run from about 3.4 to 42 or more, so one mass stands for them only roughly. The polaron's binding and mass are unsure, since so strongly coupled a carrier may well trap itself and hop, which a large polaron's model doesn't describe. None of these numbers for the electrons counts as a value, since the crystal may distort, and since their band is so far from a parabola that the fitted conductivity mass may be far too light.", "Holes, at the zone-boundary point k = (0.5, 0.5, −0.5): the conductivity mass is 1.8, and α uses ⟨√m⟩² = 2.3, over 2 bands. Summed over the polar modes, α is 10.95, and with a mean phonon of 21 meV the length √(ħ/2mω) is 8.9 Å. The polaron is bound by 320 meV, and its mass is 4000. With the band's anisotropy, the coupling is taken to add to the polaron's mass as α = 19.01 would in a round band. The bands' mixing, which is left out, would make the polaron heavier. By direction and band, the masses run from about 0.39 to 13 or more, so one mass stands for them only roughly. The polaron's binding and mass are unsure, since so strongly coupled a carrier may well trap itself and hop, which a large polaron's model doesn't describe. None of these numbers for the holes counts as a value, since the crystal may distort."]}, "run_times": {"this_property": ["r²SCAN+rVV10 finite-difference Γ-point phonons with their ground state (42 atoms, 36 k-points): 9.9 min on 16 vCPUs (Intel Xeon).", "r²SCAN DFPT permittivity and Born charges with their ground state (42 atoms, 36 k-points, further k-points of its own for the field's response): 26 s on 16 vCPUs (AMD EPYC).", "r²SCAN+rVV10 single point with band energies, 3 runs (42 atoms, 24 k-points): from 9 s (bands at 1 k-point) to 36 s (bands at 105 k-points) on 16 vCPUs (Intel Xeon), summing to 79 s.", "Together these used 3.1 vCPU-hours."]}}